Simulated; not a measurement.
{"formula": "ZrCo", "space_group": "Pnma", "property": "magnetocrystalline anisotropy and orbital moments", "method": {"name": "r²SCAN with spin–orbit coupling, in the projected form, by second variation, summed by tetrahedra, without the spins' canting", "program": "dft", "known_error": "On 20 ferromagnetic metals in our tests, given their measured structures and orders, it had the measured easy direction for 16 and the anisotropy constant within a factor of two for 10, but another order can reverse its sign. r²SCAN has no unique form for spins that can tilt. On 60 random magnets with small cells, in the DFT code but with smearing, older PAW data and coarser k-meshes, the spin–orbit part in its multicollinear form, which we trust less, differed from the projected form's by a median of 21%, and had the other sign for 6."}, "notes": ["In the calculated order, spins are opposed in all of the Co–Co pairs at 2.71 Å and in none at 3.17 Å. The real crystal's pattern can be another.", "The anisotropy is for 0 K, and includes the dipolar energy. We haven't tested the orbital moments against measurements.", "The remaining notes are on the crystal's structure and ground state.", "r²SCAN puts the magnetic metals Cr, Fe and Co too low in energy beside many of their compounds, so one that has been made can seem unstable, most of all where that element is among its competing phases.", "r²SCAN can give a metal moments that are too large, or that the real one lacks, and can choose the wrong order."], "structure": {"cell": {"a": 6.05, "b": 4.295, "c": 5.013}, "sites": [["Zr", "4c", 0.1768, 0.25, 0.137], ["Co", "4c", 0.0459, 0.25, 0.6557]], "relaxed_in": "r²SCAN", "starting_structure": "a calculated one from the Open Quantum Materials Database"}, "values": {"anisotropy_constant_MJ_per_m3": 0.023, "anisotropy_energy_meV_per_magnetic_atom": 0.0046, "easy_axis": "a", "hard_axis": "b", "direction_is_clear_of_the_k_point_error": false, "orbital_moments_μB": {"spins along a": {"Zr": 0.002, "Co": 0.036}, "spins along c": {"Zr": -0.008, "Co": 0.047}}}, "ground_state": {"method": "r²SCAN", "program": "dft", "energy_above_hull_meV_per_atom": 123, "magnetic_order": "antiferromagnetic"}, "notes_on_the_results": {"notes": ["Spin–orbit coupling is added to the collinear state by second variation. In r²SCAN the spin moments within atomic spheres are Co ±0.94 μB.", "The easiest direction comes out as a. Spins along c cost 0.0046 meV per magnetic atom more, and along b, the hardest, 0.0128. The barrier between the first two is K = 0.023 MJ/m³, to within about 0.045 from the k-points and how they are summed. K is too near its error, so which direction is easier isn't settled.", "In meV per magnetic atom, the energy along c less that along a is made of +0.0017 from spin–orbit coupling in second variation with smearing, −0.0003 from removing the smearing and +0.0031 from the dipolar fields between the atoms (without a sample's shape). Half the change in each element's spin–orbit energy is Zr −0.0017, Co +0.0021. That splits what two elements cause together equally between them, and would add up to the first part if second order were exact. Here the shares add up to +0.0004, which is far from it, so they are at best a rough guide to which element causes the anisotropy.", "Orbital moments are means over a site's atoms, projected on orthogonalised (Löwdin) atomic orbitals, in second variation, and positive where parallel to the atom's spin.", "The dipolar part is summed over the spin density of the run without spin–orbit coupling. It leaves out each atom's field on itself, taking an atom to be all the points that lie nearest to it. With touching spheres as the atoms, it would be +0.0030 meV per magnetic atom, in place of +0.0031.", "In its projected form, r²SCAN sees the spin density only along the direction that is being tested, so a tilt of the spins away from that direction has no exchange field. Symmetry lets the spins cant when they lie along some of these directions. The projected form leaves out the energy of that canting, which can exceed the whole anisotropy, and reverse its sign.", "The finest k-mesh has 3,200 points. The directions' energies are summed on it by tetrahedra, which have no smearing but converge more slowly with the k-mesh. The density, the spin and orbital moments and the elements' shares have a Gaussian smearing of 0.1 eV. The PAW data and the cutoff, of 561 eV, are the defaults of the DFT code.", "The remaining notes are on the crystal's structure and ground state.", "The crystal lies 123 meV per atom above another structure of this formula, a measured one (COD 1524036) in space group Pm-3m."]}, "run_times": {"this_property": ["r²SCAN single point (8 atoms, 400 k-points, spin-polarised): 53 s on 4 vCPUs (Intel Xeon).", "NumPy and SciPy, dipolar sum over the spin density: 3 s on 4 vCPUs (Intel Xeon).", "r²SCAN single point with force-theorem magnetic anisotropy, continued from the converged state (8 atoms, 400 k-points, 3,200-point k-mesh for the non-self-consistent bands, spin-polarised): 6.8 min on 4 vCPUs (Intel Xeon).", "Together these used 31 vCPU-minutes."]}}